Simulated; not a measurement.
{"formula": "W3MoS8", "space_group": "P-6m2", "property": "point defect", "of": {"defect": "S vacancy", "site": ["S", "2h", "1/3", "2/3", 0.4376]}, "method": {"name": "r²SCAN+rVV10 supercell at one k-point, searched from several starting structures in PBEsol, corrected for its size, and set against HSE06's band edges, with the energies of the states that are stable or nearly so from a larger supercell of 228 atoms", "program": "VASP 6.6.1, with our DFT code for the band edges and the permittivity, and pydefect 0.10.1 for the correction", "known_error": "Seven anion vacancies' levels were 0.6 eV from measured ones on average; formation energies were 0.5 eV off for Schottky and Frenkel pairs, nearly all in halides, and a like calculation of neutral oxygen vacancies was 0.8 eV off; those tests had no larger supercell."}, "caution": "Some of these results are doubtful; see the notes after them.", "values": {"host_band_gap_eV": 1.31, "stable_charges": [0, -1], "transition_levels": [{"charges": "0/-1", "above_valence_band_eV": 0.82, "below_conduction_band_eV": 0.5}], "formation_energy_with_fermi_level_at_valence_band_top_eV": {"0": 1.69, "-1": 2.51, "-2": 4.1}, "formation_energy_with_fermi_level_in_mid_gap_eV": 1.69, "growth_for_these_energies": {"favours_the_defect": "most", "chemical_potentials_from_elements_at_0_K_eV": {"S": -1.38}, "in_equilibrium_with": ["elemental W", "solid MoS₂ from the Materials Project"]}, "opposite_growth": {"chemical_potentials_from_elements_at_0_K_eV": {"S": 0.0}, "in_equilibrium_with": ["elemental S"], "adds_to_formation_energy_eV": 1.37}, "unpaired_electrons": {"0": 0, "-1": 1}, "capture_of_a_carrier": {"charge_before": -1, "captures": "hole", "zero_phonon_line_eV": 0.82, "relaxation_energy_eV": 0.06, "mean_phonon_energy_meV": null, "huang_rhys_factor": null, "classical_barrier_to_nonradiative_capture_eV": null, "emission_peak_if_radiative_eV": 0.76, "emission_width_at_300_K_eV": 0.13}}, "structure": {"cell": {"a": 3.171, "c": 24.954}, "sites": [["W", "1a", 0, 0, 0], ["W", "2h", "1/3", "2/3", 0.2503], ["Mo", "1b", 0, 0, 0.5], ["S", "2g", 0, 0, 0.1877], ["S", "2g", 0, 0, 0.3129], ["S", "2h", "1/3", "2/3", 0.0626], ["S", "2h", "1/3", "2/3", 0.4376]], "relaxed_in": "r²SCAN+rVV10", "starting_structure": "an ordered model of a disordered alloy, made by putting other elements into a structure from the Materials Project or the Crystallography Open Database and relaxing it with the learned potential PET-OMat"}, "ground_state": {"method": "r²SCAN+rVV10", "program": "our DFT code", "energy_above_hull_meV_per_atom": 0, "magnetic_order": "none"}, "notes_on_the_results": {"notes": ["Charges from +2 to −2 were calculated, in a supercell of 108 atoms whose images lie 9.5 Å apart. There, at one mean-value k-point, away from Γ, VASP relaxed 27 defect structures with PBEsol, and then, with r²SCAN+rVV10, the best at each charge that the defect held. A relaxation stops, often at its first step in the second functional, once it is predicted to gain under 4 meV more in the first or 8 meV in the second, and that gain is counted. One that runs out of steps may have up to 50 meV left. The size correction (after Kumagai and Oba) uses a static permittivity taken as 5.5 to 13.7 by axis. In our DFT code's perturbation theory with r²SCAN a polar vibration is too near zero in frequency to fix the permittivity, and that vibration is taken as real and very soft. Each of three sites of S had its own search through the charges. The numbers here are for the site S4, on which the defect costs least in r²SCAN+rVV10, to within 0.1 eV, in mid-gap. Of the four sites that S has, only three were calculated.", "Aligned by the mean electrostatic potential, HSE06's valence-band top lies 0.24 eV below r²SCAN+rVV10's, and its conduction-band bottom 0.09 eV above r²SCAN+rVV10's, whose gap is 0.99 eV with the supercell's settings. These values leave out spin–orbit coupling, which narrows the ground state's gap by 0.02 eV. Unless it is said below, a deep level stays put while those edges move, so its depth changes by that edge's shift.", "With r²SCAN+rVV10, VASP also relaxed the states that are stable or nearly so in a larger supercell, of 228 atoms whose images lie 13.8 Å apart, and corrected them likewise. That changed their energies by −0.08 eV at 0, −0.16 eV at −1 and +0.16 eV at −2. The results include those changes, while the structures, the relaxation that follows a capture and any other state's energy are the first cell's. Counting from the valence-band top, the first cell alone gave (0/−1) at 0.89 eV.", "At a charge of 0, its 3 nearest Mo (at first 2.40 Å away) move by under 0.05 Å on average. At a charge of −1, with one unpaired electron and 77% of the atoms' spin on two Mo, its 3 nearest Mo (at first 2.40 Å away) move by under 0.05 Å on average.", "At a charge of −1 the defect can capture a hole from the valence-band top, which frees 0.82 eV. The atoms then move, by 1.0 amu^½ Å in mass-weighted distance, and give 0.06 eV to phonons, so the emission peaks at 0.76 eV. They relax too little within the cell for the phonons' energy to be told from noise, but by a classical estimate the band is 0.13 eV wide at half its height at 300 K. As it came, that energy is 30 meV, for a Huang–Rhys factor of 1.9, which is only for information. The two states' parabolas cross 2.5 eV up, which is the classical barrier to capture without light. Any error in HSE06's gap passes into these energies. With so little relaxation the barrier can't be told from noise either. In our tests in GaN, this method's emission peaks were 0.15 to 0.9 eV too low.", "The levels on the other sites are only for information, and are from r²SCAN+rVV10's energies in the first supercell, counted from HSE06's valence-band top. On S2 it costs 0.18 eV more in mid-gap, and has (0/−2) at 1.16 eV. On S1 it costs 0.18 eV more in mid-gap, and has (0/−2) at 1.13 eV.", "At a charge of −2, where it isn't stable, the last carriers may be the band's own, which only so small a cell holds near the defect. An element's sites are numbered in the order in which the structure lists them.", "The remaining notes are on the crystal's structure and ground state.", "At its size, the gap in r²SCAN+rVV10 is typically 20 to 40% too narrow, by our tests, and can be under half the real one."]}, "run_times": {"this_property": ["Our DFT code, r²SCAN single point, 2 runs (12 atoms): 8 s (49 k-points) and 18 s (288 k-points) on 4 vCPUs (AMD EPYC).", "Our DFT code, r²SCAN single point with band energies (12 atoms, 200 k-points, bands at 91 k-points): 10 s on 16 vCPUs (AMD EPYC).", "Our DFT code, r²SCAN single point with band energies, 2 runs (12 atoms): 12 s (162 k-points, bands at 4 k-points) and 16 s (200 k-points, bands at 13 k-points) on 4 vCPUs (AMD EPYC).", "Our DFT code, HSE06 single point with band energies (12 atoms, 162 k-points, bands at 1 k-point): 61 s on 16 vCPUs (AMD EPYC).", "Our DFT code, HSE06 single point (12 atoms, 162 k-points): 59 s on 16 vCPUs (AMD EPYC).", "Our DFT code, r²SCAN DFPT Γ-point phonons, permittivity and Born charges with their ground state (12 atoms, 162 k-points, 162-point k-mesh for the density and further k-points of its own for the field's response): 52 s on 16 vCPUs (AMD EPYC).", "pydefect, finite-size charge corrections, 30 runs: 2 to 4 s each on 4 vCPUs, summing to 85 s.", "Its runs, timed or not, include those on the perfect crystal, and any on an element, but not those behind its hull of competing phases."]}}